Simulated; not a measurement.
{"formula": "Tl2CS3", "space_group": "C2/c", "property": "dielectric response", "method": {"name": "r²SCAN perturbation theory for the field, and r²SCAN+rVV10 finite displacements for the vibrations, at 0 K", "program": "dft", "known_error": "In our tests against measurements, in r²SCAN, electronic permittivities of main-group and closed-shell compounds were typically 4% too high (65 crystals), and static ones under 20 were 4% off (85, mostly measured at room temperature)."}, "notes": ["The indices and the reflectance, at normal incidence, hold well below the gap and above the vibrations, and the polarisability is by Clausius and Mossotti's relation. A single permittivity is a mean over directions, and the single index and the reflectance follow from the mean electronic permittivity. The principal indices are listed lowest first, and the birefringence is their spread.", "Tensors have x along a and y in the plane of a and b, and a Born tensor is that of the atom at its site's listed position, with a row for each direction of the field. An element's sites are numbered in the structure's order.", "The listed frequencies are harmonic, at Γ and transverse, with each degenerate set given once. Stability away from Γ wasn't calculated.", "The values leave out spin–orbit coupling.", "The remaining notes are on the crystal's structure and ground state.", "The gap in r²SCAN+rVV10 is typically 20 to 30% too narrow, by our tests."], "caution": "The crystal's structure or ground state is in some doubt; see the notes after the results.", "values": {"static_permittivity": 19.5, "electronic_permittivity": 7.16, "ionic_permittivity": 12.3, "refractive_index": 2.67, "principal_refractive_indices": [2.478, 2.734, 2.802], "birefringence": 0.324, "reflectance_below_the_gap": 0.208, "electronic_polarisability_Å3_per_formula_unit": 22.8, "static_permittivity_tensor": [[21.7, 0, -3.6], [0, 17.0, 0], [-3.6, 0, 19.7]], "electronic_permittivity_tensor": [[6.27, 0, 0.46], [0, 7.48, 0], [0.46, 0, 7.72]], "born_charges_e": [{"site": "Tl", "mean": 2.07, "tensor": [[2.09, 0.32, -0.25], [0.41, 1.79, 0.25], [-0.26, 0.36, 2.32]]}, {"site": "C", "mean": 1.25, "tensor": [[-0.71, 0, 1.55], [0, 2.43, 0], [1.27, 0, 2.03]]}, {"site": "S1", "mean": -1.8, "tensor": [[-0.57, 0, -0.18], [0, -2.42, 0], [-0.13, 0, -2.4]]}, {"site": "S2", "mean": -1.79, "tensor": [[-1.45, -0.15, -0.43], [-0.02, -1.79, -0.48], [-0.31, -0.18, -2.13]]}], "infrared_active_frequencies_cm-1": [32, 37, 54, 77, 81, 81, 96, 100, 147, 313, 316, 497, 510, 887, 900], "permittivity_that_each_adds": [0.09, 1.23, 0.59, 4.71, 2.24, 1.71, 1.18, 0.13, 0.07, 0.01, 0.07, 0.03, 0.0, 0.13, 0.11], "other_optical_frequencies_cm-1": [31, 38, 39, 43, 46, 52, 85, 88, 103, 119, 137, 137, 310, 321, 501, 514, 889, 916], "highest_polar_longitudinal_frequency_cm-1": 919}, "structure": {"cell": {"a": 11.363, "b": 6.228, "c": 9.117, "beta": 118.25}, "sites": [["Tl", "8f", 0.1614, 0.3239, 0.1299], ["C", "4e", 0, 0.9544, 0.25], ["S", "4e", 0, 0.6782, 0.25], ["S", "8f", 0.1127, 0.0936, 0.4212]], "relaxed_in": "r²SCAN+rVV10", "starting_structure": "a calculated one from the Materials Project"}, "ground_state": {"method": "r²SCAN+rVV10", "program": "dft", "energy_above_hull_meV_per_atom": 90, "magnetic_order": "none"}, "notes_on_the_results": {"notes": ["Of the 12.3 that the ions add to the mean permittivity, 4.71 comes from the vibration at 77 cm⁻¹ (kinetic energy 67% S and 26% Tl), 2.24 from that at 81 cm⁻¹ (62% S and 32% Tl) and 1.71 from that at 81 cm⁻¹ (80% S and 14% Tl). The lowest vibration that adds 0.1 or more is at 37 cm⁻¹ (85% Tl and 14% S), and adds 1.23. The polar vibrations' mean frequency, weighted by what each adds and taken over inverse squares, is 68 cm⁻¹.", "The lowest optical vibration's kinetic energy is 93% Tl, and the highest one's 83% C and 17% S.", "The structure's symmetry forbids piezoelectricity.", "The remaining notes are on the crystal's structure and ground state.", "The crystal's relaxation moved far from the starting structure."]}, "run_times": {"this_property": ["r²SCAN+rVV10 finite-difference Γ-point phonons with their ground state (12 atoms, 60 k-points): 67 s on 16 vCPUs (AMD EPYC).", "r²SCAN DFPT permittivity and Born charges with their ground state (12 atoms, 60 k-points, further k-points of its own for the field's response): 20 s on 16 vCPUs (AMD EPYC).", "Together these used 23 vCPU-minutes."]}}